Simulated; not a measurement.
{"formula": "Pd5AuZn6", "space_group": "Cmmm", "property": "electric field gradients and quadrupole couplings", "method": {"name": "r²SCAN", "program": "our DFT code", "known_error": "These runs use's own PAW data, which differ from the ground state's."}, "notes": ["The gradients are for atoms at rest. Vzz is the tensor's principal value of largest size. A coupling is the size of eQVzz/h, for the isotope's tabulated quadrupole moment Q (Stone, IAEA, INDC(NDS)-0833, 2021). A site's number counts its element's sites in the structure's order.", "Spin–orbit coupling is left out, which can move the gradients at and beside Au. In our tests it moved some heavy elements' by next to nothing, and Bi's in Bi₂Se₃ by over half."], "caution": "The crystal's structure or ground state is in some doubt; see the notes after the results.", "structure": {"cell": {"a": 4.034, "b": 12.102, "c": 6.982}, "sites": [["Pd", "2a", 0, 0, 0], ["Pd", "4i", 0, 0.3338, 0], ["Pd", "4j", 0, 0.334, 0.5], ["Au", "2d", 0, 0, 0.5], ["Zn", "4l", 0, 0.5, 0.2417], ["Zn", "8n", 0, 0.1694, 0.2458]], "relaxed_in": "r²SCAN", "starting_structure": "a calculated one from the Alexandria database"}, "values": {"sites": {"Pd1": {"Vzz_1e21_V_per_m2": 6.51, "asymmetry": 0.04, "isotope": "105Pd", "quadrupole_coupling_size_MHz": 104, "highest_NQR_line_MHz": 31.2}, "Pd2": {"Vzz_1e21_V_per_m2": 5.87, "asymmetry": 0.01, "isotope": "105Pd", "quadrupole_coupling_size_MHz": 93.6, "highest_NQR_line_MHz": 28.1}, "Pd3": {"Vzz_1e21_V_per_m2": 4.03, "asymmetry": 0.01, "isotope": "105Pd", "quadrupole_coupling_size_MHz": 64.4, "highest_NQR_line_MHz": 19.3}, "Au": {"Vzz_1e21_V_per_m2": 15.2, "asymmetry": 0.01, "Vzz_axis": "along c", "isotope": "197Au", "quadrupole_coupling_size_MHz": 201, "highest_NQR_line_MHz": 101}, "Zn1": {"Vzz_1e21_V_per_m2": -2.19, "asymmetry": 0.3, "isotope": "67Zn", "quadrupole_coupling_size_MHz": 6.47, "highest_NQR_line_MHz": 1.91}, "Zn2": {"Vzz_1e21_V_per_m2": -2.24, "asymmetry": 0.16, "isotope": "67Zn", "quadrupole_coupling_size_MHz": 6.6, "highest_NQR_line_MHz": 1.97}}}, "ground_state": {"method": "r²SCAN", "program": "our DFT code", "energy_above_hull_meV_per_atom": 4, "magnetic_order": "none"}, "notes_on_the_results": {"notes": ["By Löwdin's projections in our DFT code, Au's d orbitals hold 9.76 electrons, and dxy + dx²−y² − (dxz + dyz)/2 − dz² is −0.01, with z along the axis of Vzz. These counts move charge from anions to cations, so they compare only between sites with like neighbours, and to about 0.03 electron. A positive imbalance makes Vzz more positive, but uneven p orbitals, which aren't counted, often outweigh it.", "The gradient at Pd1, Pd2 and Pd3 is what is left of large parts that cancel. In our repeats of gradients over 0.3 × 10²¹ V/m² that passed our other checks, our DFT code's and VASP's sizes differed by over a quarter at 3 of 36 sites of Pd.", "The gradient at Au is less sure than the known error says. Those of linear gold(I) were 11 to 38% too small, and those of square-planar gold(III) up to 1.9 mm/s off, most of all where the measured one is near zero.", "At Pd1, Pd2, Pd3, Zn1 and Zn2, a coarser mesh of k-points may change the gradient by up to a quarter, or by 0.04 × 10²¹ V/m² where it is small.", "The remaining notes are on the crystal's structure and ground state.", "The crystal's relaxation moved far from the starting structure."]}, "run_times": {"this_property": ["Our DFT code, r²SCAN single point with electric field gradients (12 atoms, 1,120 k-points): 41 s on 4 vCPUs (Intel Xeon).", "Our DFT code, r²SCAN single point with electric field gradients on a coarser k-mesh as a check (12 atoms, 480 k-points): 44 s on 4 vCPUs (Intel Xeon).", "Our DFT code, r²SCAN single point (12 atoms, 480 k-points): 53 s on 4 vCPUs (AMD EPYC).", "Together these used 9.2 vCPU-minutes."]}}